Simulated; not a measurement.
{"formula": "BAsO4", "space_group": "I-4", "property": "point defect", "of": {"defect": "interstitial B"}, "method": {"name": "r²SCAN supercell at one k-point, searched from several starting structures in PBEsol, relaxed in VASP, given its energies by single points in our DFT code, corrected for its size, and set against HSE06's band edges", "program": "VASP 6.6.1 for the supercells' structures, with our DFT code for their energies, our DFT code for the band edges and the permittivity, and pydefect 0.10.1 for the correction", "known_error": "This sort of defect wasn't checked systematically, but donors' levels deeper than 0.1 eV were 0.4 eV from measured ones on average, and anion vacancies' 0.6 eV; formation energies were 0.5 eV off for Schottky and Frenkel pairs, nearly all in halides, and a like calculation of neutral oxygen vacancies was 0.8 eV off. All those tests but the oxygen vacancies' had VASP's energies for the supercells, and not our DFT code's. The cells weren't relaxed again in our DFT code, which would usually change the energies only slightly. A capture's relaxation and emission peak are more sensitive to that."}, "notes": ["The remaining notes are on the crystal's structure and ground state.", "The gap in r²SCAN is typically 20 to 30% too narrow, by our tests."], "structure": {"cell": {"a": 4.486, "c": 6.813}, "sites": [["B", "2a", 0, 0, 0], ["As", "2c", 0, 0.5, 0.25], ["O", "8g", 0.1579, 0.2246, 0.1175]], "relaxed_in": "r²SCAN", "starting_structure": "a measured one from the Crystallography Open Database"}, "values": {"host_band_gap_eV": 6.86, "stable_charges": [3, 1, 0, -1], "further_charges_may_be_stable": true, "transition_levels": [{"charges": "+3/+1", "above_valence_band_eV": 1.84, "below_conduction_band_eV": 5.02}, {"charges": "+1/0", "above_valence_band_eV": 4.59, "below_conduction_band_eV": 2.27}, {"charges": "0/-1", "above_valence_band_eV": 5.01, "below_conduction_band_eV": 1.85}], "formation_energy_with_fermi_level_at_valence_band_top_eV": {"+3": -4.03, "+1": -0.36, "0": 4.23, "-1": 9.24}, "formation_energy_with_fermi_level_in_mid_gap_eV": 3.07, "growth_for_these_energies": {"favours_the_defect": "most", "chemical_potentials_from_elements_at_0_K_eV": {"B": -4.22}, "in_equilibrium_with": ["solid B₂O₃ from the Materials Project", "solid As₂O₃ from the Materials Project"]}, "opposite_growth": {"chemical_potentials_from_elements_at_0_K_eV": {"B": -5.04}, "in_equilibrium_with": ["O₂ gas at 1000 K and 1 bar", "solid As₂O₃ from the Materials Project"], "adds_to_formation_energy_eV": 0.82}, "unpaired_electrons": {"+3": 0, "+1": 0, "0": 1, "-1": 0}, "capture_of_a_carrier": {"charge_before": 0, "captures": "hole", "zero_phonon_line_eV": 4.59, "relaxation_energy_eV": 1.17, "mean_phonon_energy_meV": 66, "huang_rhys_factor": null, "classical_barrier_to_nonradiative_capture_eV": 2.49, "emission_peak_if_radiative_eV": 3.42, "emission_width_at_300_K_eV": 0.71}}, "ground_state": {"method": "r²SCAN", "program": "our DFT code", "energy_above_hull_meV_per_atom": 0, "magnetic_order": "none"}, "notes_on_the_results": {"notes": ["Charges from +3 to −1 were calculated, in a supercell of 78 atoms whose images lie 10.0 Å apart. There, at one mean-value k-point, away from Γ, VASP relaxed about 34 defect structures with PBEsol, and then, with r²SCAN, the best at each charge that the defect held. A relaxation stops, often at its first step in the second functional, once it is predicted to gain under 4 meV more in the first or 8 meV in the second, and that gain is counted. One that runs out of steps may have up to 50 meV left. The size correction (after Kumagai and Oba) uses a static permittivity of 5.1 to 6.0 by axis.", "Aligned by the mean electrostatic potential, HSE06's valence-band top lies 0.86 eV below r²SCAN's, and its conduction-band bottom 0.50 eV above r²SCAN's, whose gap is 5.50 eV with the supercell's settings. Unless it is said below, a deep level stays put while those edges move, so its depth changes by that edge's shift.", "The formation energies and levels are from single points in our DFT code with r²SCAN, at the same k-point, on the structures that VASP relaxed: the perfect cell's and the defect's at charges of +3, +2, +1, 0 and −1. The elements' energies are our DFT code's too, as the chemical potentials are. The structures, the spins, the orbitals that decide which states count and the relaxation that follows a capture are VASP's. So are r²SCAN's own gap and band edges above, and the energy by which the perfect crystal traps a carrier, which therefore compares only roughly with the energies here.", "The level (+3/+1) takes more than one electron at once (negative U), and there the charge +2 lies 1.10 eV higher.", "At a charge of +3, it has 4 O at 1.51 Å, and 4 O atoms have moved 0.7 Å towards it. At a charge of +1, it has 3 O at 1.29 to 1.44 Å, and one As atom has moved 1.7 Å away from it. At a charge of 0, with one unpaired electron and 68% of the atoms' spin on one As, it has 3 O at 1.32 to 1.43 Å, and one As atom has moved 2.0 Å away from it. At a charge of −1, it has 2 O at 1.35 Å, and one As atom has moved 1.5 Å away from it.", "From its element at 0 K, whatever else that would form, it costs 4.22 eV less.", "At a charge of 0 the defect can capture a hole from the valence-band top, which frees 4.59 eV. The atoms then move, and give 1.17 eV to phonons, so the emission peaks at 3.42 eV. Of that relaxation, 0.21 eV is the correction for the cell's size, mostly for the ions' polarisation beyond it. The motion and its forces are only those within the cell. By the forces that set off that motion, the phonons' mean energy is 66 meV, and so the Huang–Rhys factor is 18. That makes the band 0.65 eV wide at half its height in the cold, and 0.71 eV at 300 K. The two states' parabolas cross 2.5 eV up, which is the classical barrier to capture without light. Any error in HSE06's gap passes into these energies. Stiff modes rule the phonons' mean energy, and far softer ones may rule the atoms' motion, so that Huang–Rhys factor can't be trusted. The hole is taken from its band's edge, though by this method it first traps itself in this crystal, by 0.91 eV, which would lower the zero-phonon line by as much. In our tests in GaN, this method's emission peaks were 0.15 to 0.9 eV too low.", "With the Fermi level at the valence-band top, the formation energy is −1.10 eV at a charge of +2. By these runs that charge is never stable.", "O₂ is taken as no richer than at 1000 K and 1 bar, and all else is at 0 K. With the Fermi level less than 1.34 eV above the valence-band top its energy is below zero, so it would form until it had pushed the Fermi level back.", "The size correction reaches 2.8 eV, so the energy at a charge of +3 is less sure. Each charge's spin was chosen at a k-point that splits degenerate levels, and in PBEsol unless another came close there, so a higher one may be the true one. Only its likeliest places were calculated, so a lower one may have been missed. At a charge of 0 it has pushed one As so far that it may have taken that atom's site, and left that atom as the interstitial. The two may then cost less apart. Only the nearest neighbours are listed, so longer bonds may be left out. HSE06 often makes so wide a gap too narrow, by a few tenths of an eV or, in the widest, by over 2 eV, so levels may lie further from one edge or both than is given, and one just inside the true gap may be missed. The edges' error also passes into the formation energies of charged states, and of those with a shallow or localised carrier.", "The search started with this B in the crystal's open spaces, in a bond, and sharing a site with an atom of each element, though the outermost charges may have begun only in the open spaces. Where that left a charge with several likely forms, r²SCAN relaxed each, and chose among them. A lower form that none of the starts leads to isn't ruled out.", "The remaining notes are on the crystal's structure and ground state.", "An estimate puts this formula's other structure higher. It rests on a stored DFT result in our DFT code's r²SCAN+rVV10, shifted by a fit to the scale of our DFT code's r²SCAN. Only the shift depends on a structure that a learned potential relaxed."]}, "run_times": {"this_property": ["Our DFT code, r²SCAN single point (6 atoms, 5×5×5 k-mesh): 4 s on 4 vCPUs (Intel Xeon 6975P-C).", "Our DFT code, HSE06 single point with band energies (6 atoms, 75 k-points, bands at 2 k-points): 12 s on 16 vCPUs (Intel Xeon).", "Our DFT code, r²SCAN single point with band energies (6 atoms, 7×7×7 k-mesh, bands at 4 k-points): 6 s on 4 vCPUs (Intel Xeon).", "Our DFT code, r²SCAN DFPT Γ-point phonons, permittivity and Born charges with their ground state (6 atoms, 5×5×5 k-mesh, further k-points of its own for the field's response): 17 s on 4 vCPUs (AMD EPYC).", "pydefect, finite-size charge corrections, 39 runs: 1 to 5 s each on 4 vCPUs, summing to 1.8 min.", "Our DFT code, r²SCAN single point, 6 runs (1 k-point): from 21 s (79 atoms, charged cell) to 41 s (79 atoms, spin-polarised, charged cell) on 4 vCPUs (Intel Xeon), summing to 3.0 min.", "Its runs, timed or not, include those on the perfect crystal, and any on an element, but not those behind its hull of competing phases."]}}